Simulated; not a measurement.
{"formula": "TaNb3S6", "space_group": "P6_322", "property": "refractive index and optical absorption", "method": {"name": "r²SCAN by independent particles, moved to HSE06's gap, without excitons, local fields, phonons or spin–orbit coupling", "program": "dft", "known_error": "We have no test on magnets, and in our tests on 54 other crystals with direct gaps over 1.2 eV, it missed the refractive index measured below the gap by 3% on average."}, "notes": ["In a magnet one shift for all transitions is crude, and those within an ion's own shell, which colour many such crystals, are missing.", "Spin–orbit coupling, which is left out, may change the gap and this spectrum.", "The onsets share the error of HSE06's gap. In our one test on a magnet of a 4d or 5d metal HSE06's gap was about 2 eV wider than the measured one, and in 44 magnetic insulators of 3d metals it missed by 0.7 eV on average.", "Coordinates of k are in the reciprocal axes of the conventional cell.", "The remaining notes are on the crystal's structure and ground state.", "The magnetic orders were compared without spin–orbit coupling, which is strong on Ta, and can change which is lowest.", "r²SCAN can choose the wrong magnetic order, or give one to a crystal that really has none."], "caution": "Some of these results are doubtful; see the notes after them.", "values": {"refractive_index_at_long_wavelengths": 4.08, "electronic_permittivity": 16.6, "refractive_index_at_589_nm": 4.62, "refractive_index_at_589_nm_by_polarisation": {"across c": 4.79, "along c": 4.29}, "birefringence_at_long_wavelengths": 0.111, "birefringence_at_589_nm": 0.494, "abbe_number": null, "onset_of_direct_absorption_at_1_per_μm_eV": 1.01, "onset_above_band_gap_eV": 0.37, "onset_of_direct_absorption_at_10_per_μm_eV": 1.25, "direct_absorption_at_589_nm_per_μm": 31, "efficiency_of_an_ideal_solar_cell_0.5_μm_thick_by_direct_absorption_percent": 16.0}, "structure": {"cell": {"a": 5.801, "c": 12.583}, "sites": [["Ta", "2c", "1/3", "2/3", 0.25], ["Nb", "2a", 0, 0, 0], ["Nb", "4f", "1/3", "2/3", 0.5028], ["S", "12i", -0.0027, 0.3315, 0.6252]], "relaxed_in": "r²SCAN", "starting_structure": "a guess, made by putting other elements into another crystal's structure, and relaxing or resizing it with learned potentials"}, "ground_state": {"method": "r²SCAN", "program": "dft", "energy_above_hull_meV_per_atom": 34, "magnetic_order": "antiferromagnetic"}, "notes_on_the_results": {"notes": ["Every transition is moved up by 0.39 eV, which makes the least direct gap 0.99 eV, as in HSE06. The band gap in HSE06 is 0.64 eV, and without phonons nothing is absorbed between the two.", "The transition across r²SCAN's least direct gap, at a point near k = (0, 0, 0.13), is weak: its Kane energy 2|p|²/m is 0.02 eV, as a mean over polarisations (0.03 across c and 0.00 along c). The first transition at that point whose mean Kane energy is 1 eV or more lies 0.05 eV higher.", "The polarisations' onsets lie close together: their spread, from where one reaches 1 per μm to where all do, is 0.04 eV.", "Up to 8 eV, the mean ε₂, smoothed by 0.1 eV, has peaks of 12 at 1.5 eV, 19 at 2.3 eV, 11 at 4.0 eV and 9.9 at 5.9 eV.", "Light of 589 nm lies above the direct gap, so the index there is the real part of a complex one, which we haven't tested and which can change fast with the wavelength. The mean index doesn't rise from 656 nm to 486, where it is 4.47 and 3.51, so it has no Abbe number.", "Sunlight (AM1.5G) offers 61.1 mA/cm² above the band gap of 0.64 eV, of which a film 500 nm thick on a mirror, with no reflection at its front, absorbs 47.6 by direct transitions. With only the radiative loss of a perfect absorber with that gap, a film's efficiency would be 16.0%.", "HSE06 can hold up moments and open a false gap in a compound of a 4d or 5d metal that is really a metal, as many ruthenates and molybdates are.", "The remaining notes are on the crystal's structure and ground state.", "Without a U, the gap in r²SCAN of a compound with moments on an open d shell can be several times too narrow."]}, "run_times": {"this_property": ["HSE06 single point with band energies (20 atoms, 32 k-points, bands at 2 k-points, spin-polarised): 99 s on 16 vCPUs (AMD EPYC).", "HSE06 single point with band energies (20 atoms, 32 k-points, bands at 2 k-points, spin-polarised): 76 s on 32 vCPUs (AMD EPYC).", "PBEsol+U single point, 2 runs (20 atoms, 18 k-points, spin-polarised): 13 to 19 s each on 4 vCPUs (AMD EPYC).", "PBEsol+U search for the lowest filling of the orbitals (20 atoms, 18 k-points, spin-polarised, light settings): 43 s on 4 vCPUs (AMD EPYC).", "r²SCAN single point with independent-particle optics (20 atoms, 147 k-points, 201 bands, k·p interpolation between the k-points, spin-polarised): 87 s on 16 vCPUs (AMD EPYC).", "r²SCAN single point with independent-particle optics (20 atoms, 147 k-points, 1 k-point for the optics, 68 empty bands, spin-polarised): 39 s on 16 vCPUs (AMD EPYC).", "Together these used 1.8 vCPU-hours."]}}